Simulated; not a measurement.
{"formula": "Ti4RuZn3", "space_group": "P4/mmm", "property": "magnetic moments under pressure", "method": {"name": "r²SCAN, from cells of slightly less and more volume with the shape and atoms relaxed, at 0 K", "program": "dft", "known_error": "In our tests of r²SCAN on three strongly magnetic metals, the net moment's fall with pressure was within 12% of the measured one in two of them, but three times too small in YFe₂, and in 29 crystals whose d ln m/d ln V was 1 or more, another meta-GGA found no magnetic order in half, and typically differed by a factor of two in the rest."}, "caution": "Some of these results are doubtful; see the notes after them.", "structure": {"cell": {"a": 3.1, "c": 12.503}, "sites": [["Ti", "2g", 0, 0, 0.1199], ["Ti", "2g", 0, 0, 0.3734], ["Ru", "1c", 0.5, 0.5, 0], ["Zn", "1d", 0.5, 0.5, 0.5], ["Zn", "2h", 0.5, 0.5, 0.2468]], "relaxed_in": "r²SCAN", "starting_structure": "a calculated one from the Alexandria database"}, "values": {"log_moment_slope_with_log_volume": null, "hydrostatic_bulk_modulus_GPa": null}, "ground_state": {"method": "r²SCAN", "program": "dft", "energy_above_hull_meV_per_atom": 35, "magnetic_order": "antiferromagnetic", "kind_of_order_is_decided_in_this_method": false}, "notes_on_the_results": {"notes": ["Under pressure the cell has a strain that costs next to nothing, so no slope is given.", "Its elastic constants didn't settle whether the structure is mechanically stable, and these results are for it with its symmetry kept.", "The remaining notes are on the crystal's structure and ground state.", "The magnetic order is undecided, since the lowest states are too close to rank with confidence. Only some starts reach its moments, and DFT often gives such a metal moments that the real one lacks, so this one's may not be real."]}, "run_times": {"this_property": ["r²SCAN relaxation in a fixed cell, 3 runs (8 atoms, 726 k-points, spin-polarised): from 27 s (1 step) to 57 s (3 steps) on 16 vCPUs (Intel Xeon), summing to 2.2 min."]}}